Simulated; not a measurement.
{"formula": "RbPdPuTe3", "space_group": "P2_1/m", "property": "Bader charges", "method": {"name": "r²SCAN+rVV10, with Bader's analysis of the density", "program": "our DFT code", "known_error": "In our tests on over 100 crystals, our DFT code's and VASP's mean charges of an element differed by 0.01 e in the median, and by about 0.3 e at most, in perchlorates, where our DFT code's match a calculation with all the electrons."}, "notes": ["Sites are numbered by element in the order of the structure's list, and are given only where an element's atoms differ by 0.05 e or more.", "A Bader charge is not an oxidation state: in a salt it's usually smaller, and in an alloy it also counts how the atoms share the space.", "Our own script averages the atoms' charges, and gives any maximum of the density on a bond between two like atoms of a non-metal or metalloid to those atoms.", "Electrons between the atoms, as in an electride, count as an atom's unless the density has a maximum there.", "The values leave out spin–orbit coupling.", "The remaining notes are on the crystal's structure and ground state.", "A partly filled 5f shell has several states in r²SCAN, and a calculation can end in one that is up to 0.1 eV per atom above the lowest, with another gap and another ranking of the magnetic orders. In our tests, r²SCAN's volumes for metals with moments on plutonium ran from 6% too small to 10% too large.", "The ground state's moments on plutonium are the spins alone, without the orbital moments that spin–orbit coupling brings. The real moments on plutonium, and their order, may be quite different, and in many such metals they vanish.", "DFT can miss strong correlation in the 5f bands of plutonium, so the real states at the Fermi level may be quite different.", "r²SCAN+rVV10 can give a metal moments that are too large, or that the real one lacks, and can choose the wrong order."], "caution": "The crystal's structure or ground state is in some doubt; see the notes after the results.", "values": {"mean_charges_e": {"Rb": 0.79, "Pd": -0.21, "Pu": 1.59, "Te": -0.72}, "charges_of_unlike_sites_e": {"Te1": -0.85, "Te2": -1.03, "Te3": -0.29}, "mean_basin_volumes_Å3": {"Rb": 28.6, "Pd": 21.3, "Pu": 21.9, "Te": 43.0}}, "structure": {"cell": {"a": 9.765, "b": 4.396, "c": 10.312, "beta": 111.18}, "sites": [["Rb", "2e", 0.2131, 0.25, 0.2494], ["Pd", "2e", 0.088, 0.25, 0.5933], ["Pu", "2e", 0.6874, 0.25, 0.1524], ["Te", "2e", 0.1042, 0.25, 0.8663], ["Te", "2e", 0.5326, 0.25, 0.8306], ["Te", "2e", 0.7971, 0.25, 0.468]], "relaxed_in": "r²SCAN+rVV10", "starting_structure": "a calculated one from the Alexandria database"}, "ground_state": {"method": "r²SCAN+rVV10", "program": "our DFT code", "energy_above_hull_meV_per_atom": 103, "magnetic_order": "antiferromagnetic"}, "notes_on_the_results": {"notes": ["The basins leave out 3% of the cell, where the density is under 0.001 electrons per bohr³.", "The remaining notes are on the crystal's structure and ground state.", "Against the structure on which the magnetic orders were first compared, the lowest one's relaxation strains the crystal by up to 1.7% and shifts atoms by up to 0.07 Å."]}, "run_times": {"this_property": ["Our DFT code, r²SCAN+rVV10 single point with Bader charges (12 atoms, 216 k-points, spin-polarised): 17 min on 16 vCPUs (Intel Xeon)."]}}